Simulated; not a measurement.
{"formula": "Ca4Te3I2", "space_group": "C2/m", "property": "spin–orbit splittings at the band edges", "method": {"name": "r²SCAN with spin–orbit coupling", "program": "dft", "known_error": "In our tests on 11 semiconductors with no atom heavier than tellurium, r²SCAN's split-off energies were typically 5% under the measured ones (in Carrier and Wei, arXiv:cond-mat/0403409), while its gaps are usually too narrow, and its spin splittings have had only one test against measurement (Sakano et al., arXiv:1205.3005)."}, "notes": ["The bands, and so the gap, were made self-consistent with spin–orbit coupling, with no atom moved.", "The crystal has an inversion, which with time reversal keeps every level twofold, so no band's spins are split.", "Coordinates of k are in the reciprocal axes of the conventional cell.", "The remaining notes are on the crystal's structure and ground state.", "The gap in r²SCAN+rVV10 is typically 20 to 30% too narrow, by our tests.", "With spin–orbit coupling a gap in r²SCAN+rVV10 is usually too narrow, so it needn't be nearer the real one than the gap without."], "structure": {"cell": {"a": 14.874, "b": 4.466, "c": 11.043, "beta": 119.68}, "sites": [["Ca", "4i", 0.2057, 0, 0.2904], ["Ca", "4i", 0.3936, 0, 0.0941], ["Te", "2a", 0, 0, 0], ["Te", "4i", 0.195, 0, 0.7964], ["I", "4i", 0.3944, 0, 0.6043]], "relaxed_in": "r²SCAN+rVV10", "starting_structure": "a calculated one from the Alexandria database"}, "values": {"r²SCAN_gap_without_the_coupling_eV": 2.42, "r²SCAN_gap_with_the_coupling_eV": 2.16, "valence_top_at": "Γ", "conduction_bottom_at": "zone-boundary point k = (1, 0, 0)", "valence_spin_splitting_meV": 0, "valence_spin_splitting_coefficient_α_eV_Å": 0, "conduction_spin_splitting_meV": 0, "conduction_spin_splitting_coefficient_α_eV_Å": 0}, "ground_state": {"method": "r²SCAN+rVV10", "program": "dft", "energy_above_hull_meV_per_atom": 44, "magnetic_order": "none"}, "notes_on_the_results": {"notes": ["Without the coupling, the valence edge at Γ has three levels within 116 meV. With it, the second pair of levels there lies 73 meV lower than the first, and the third 752 meV lower. The closest fit to one threefold level has a split-off energy of 709 meV. That doesn't count as a value, since without the coupling another level lies 569 meV lower, and the coupling here may be strong enough to mingle the two.", "Without the coupling, the conduction edge isn't a threefold level that lies clear of the other bands, so it gets no split-off energy."]}, "run_times": {"this_property": ["r²SCAN single point, 2 runs (9 atoms): 9 s (30 k-points) and 17 s (120 k-points) on 4 vCPUs (Intel Xeon).", "r²SCAN single point with band energies (9 atoms, 30 k-points, bands at 89 k-points): 7 s on 16 vCPUs (Intel Xeon).", "r²SCAN single point with band energies (9 atoms, 30 k-points, bands at 33 k-points): 17 s on 4 vCPUs (Intel Xeon).", "r²SCAN+SOC single point with band energies (9 atoms, 30 k-points, with a search for the band edges over many further k-points): 10 s on 16 vCPUs (Intel Xeon).", "Together these used 7.4 vCPU-minutes."]}}